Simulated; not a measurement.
{"material": "amorphous Hf₀.₈Si₀.₂O₁.₄₅N₀.₃₆ on SiGe", "family": "amorphous insulators on silicon, germanium and other cubic channels", "design": {"channel": "SiGe", "host": "Hf", "guest": "Si", "share": 0.2, "nitrogen": 0.2}, "what": "one cell of amorphous Hf₀.₈Si₀.₂O₁.₄₅N₀.₃₆", "formula": "Hf28N12O52Si7", "method": "Quenched from the melt with the learned potential PET-MAD, which also gave the vibrations, and relaxed with its cell in r²SCAN (our DFT code). The gap with vibrations is from one snapshot, so its difference from the gap at rest is noisy. A gap is at Γ. It passes over one filled level for every 20 anions, and up to as many empty ones that are spread over fewer than ten atoms. The optical permittivity is from r²SCAN in VASP.", "check_against_measurements": {"summary": "This method failed its check, against internal photoemission from one group on 12 channels and photoemission from seven groups on silicon. Between channels, a change in the insulator's conduction edge over the channel's valence edge was 0.68 eV off (root mean square), where 0.5 was allowed and predicting no change gives 0.70. A change of insulator was 0.69 eV off for electrons, against 0.64, and 0.87 for holes, against 0.92. Without silica, both were about twice as far off as predicting no change. Against internal photoemission, the conduction edges of insulators other than silica lay 0.5 eV too low on silicon, on average, and 0.5 eV too high on germanium. Barriers for holes were 0.7 eV too high on average, and Al₂O₃'s and HfO₂'s on silicon 0.9 to 2.3 eV too high. Nine of the alloy channels weren't compared, SiGe among them. The channel's gap, which the barrier for electrons subtracts, is unchecked, as are the density, the permittivity and the bonds.", "properties": {}}, "caveats": ["By our own rule, a cell is partly crystallised if its cations' strongest Bragg peak is over half a perfect crystal's. Glassy ones have 0.15 to 0.4 of it, and some lie between.", "The hybrid's gaps of these glasses can miss those of real films by about 2 eV either way. Silica's is 9.9 eV against a measured 8.9 (Afanas'ev and Stesmans, 2000)."], "quench_ps": 13.8, "partly_crystallised": false, "density_g_cm3": 7.809, "optical_permittivity_zz": 4.243, "gap_ev": {"r2scan": 3.618, "hse06": 4.516, "dielectric_dependent_pbe0": 5.141, "dielectric_dependent_pbe0_with_vibrations": 5.066}, "cations": {"Hf": {"anions_around": 6.0, "median_bond_angstrom": 2.132}, "Si": {"anions_around": 4.0, "median_bond_angstrom": 1.663}}, "largest_force_left_ev_angstrom": 0.053, "structure_from_learned_potential": {"lattice_angstrom": [[11.035, 0.0, 0.0], [0.0, 11.035, 0.0], [0.0, 0.0, 11.035]], "sites_fractional": [["Si", 0.0945, 0.7832, 0.3754], ["O", 0.7174, 0.0728, 0.1896], ["O", 0.4994, 0.2753, 0.7351], ["Hf", 0.3235, 0.6348, 0.7777], ["Hf", 0.6309, 0.5352, 0.422], ["O", 0.8999, 0.556, 0.1148], ["Si", 0.8794, 0.4538, 0.5625], ["Hf", 0.0573, 0.2105, 0.207], ["O", 0.7468, 0.5239, 0.5761], ["O", 0.99, 0.8279, 0.7137], ["Hf", 0.6031, 0.786, 0.204], ["N", 0.601, 0.2723, 0.102], ["O", 0.78, 0.7985, 0.8785], ["Hf", 0.4246, 0.1533, 0.4679], ["O", 0.4961, 0.2213, 0.3212], ["O", 0.2408, 0.8192, 0.387], ["O", 0.0068, 0.8939, 0.3399], ["Si", 0.5192, 0.6136, 0.027], ["O", 0.6066, 0.8951, 0.0268], ["O", 0.3219, 0.3016, 0.5157], ["Hf", 0.3223, 0.967, 0.2377], ["Hf", 0.5523, 0.0829, 0.7319], ["O", 0.9217, 0.483, 0.425], ["N", 0.187, 0.4824, 0.4568], ["O", 0.3747, 0.1046, 0.6539], ["N", 0.8315, 0.3098, 0.5903], ["N", 0.3018, 0.037, 0.413], ["O", 0.1128, 0.4416, 0.8791], ["Hf", 0.5735, 0.0673, 0.0791], ["O", 0.9987, 0.8296, 0.0195], ["Hf", 0.7446, 0.2573, 0.2243], ["O", 0.646, 0.435, 0.8404], ["Hf", 0.3624, 0.506, 0.5246], ["O", 0.5906, 0.1066, 0.5377], ["Hf", 0.2559, 0.1572, 0.0121], ["Hf", 0.0654, 0.503, 0.3191], ["Hf", 0.0107, 0.0271, 0.9981], ["Si", 0.1045, 0.7714, 0.643], ["O", 0.8435, 0.1662, 0.3585], ["Hf", 0.6148, 0.8616, 0.5067], ["O", 0.1003, 0.2823, 0.3738], ["N", 0.2149, 0.8822, 0.6249], ["Si", 0.2973, 0.9067, 0.4975], ["Hf", 0.5925, 0.8253, 0.8594], ["Hf", 0.537, 0.3282, 0.9328], ["Hf", 0.7772, 0.1336, 0.5225], ["O", 0.9484, 0.592, 0.8957], ["O", 0.8993, 0.0577, 0.6241], ["O", 0.6713, 0.4094, 0.3007], ["O", 0.793, 0.8185, 0.1796], ["O", 0.1303, 0.2825, 0.6278], ["N", 0.459, 0.4734, 0.0424], ["N", 0.897, 0.0578, 0.8657], ["N", 0.6278, 0.7167, 0.3854], ["O", 0.7176, 0.1833, 0.724], ["O", 0.3891, 0.6587, 0.6129], ["Hf", 0.6579, 0.3697, 0.6783], ["Hf", 0.8504, 0.9625, 0.2787], ["O", 0.464, 0.6976, 0.1341], ["O", 0.4532, 0.5012, 0.3552], ["Hf", 0.4777, 0.3683, 0.217], ["O", 0.8766, 0.3333, 0.8813], ["N", 0.6663, 0.9017, 0.687], ["O", 0.5386, 0.4395, 0.5566], ["O", 0.1927, 0.09, 0.1864], ["O", 0.341, 0.3057, 0.913], ["O", 0.2508, 0.6118, 0.9784], ["O", 0.6646, 0.6489, 0.0507], ["O", 0.3947, 0.0613, 0.0907], ["O", 0.1147, 0.435, 0.148], ["O", 0.2478, 0.8317, 0.1518], ["O", 0.1834, 0.9756, 0.9563], ["O", 0.2796, 0.7998, 0.8547], ["O", 0.3184, 0.3073, 0.1462], ["O", 0.9531, 0.0644, 0.1654], ["O", 0.3242, 0.457, 0.711], ["O", 0.8994, 0.3148, 0.1598], ["Hf", 0.1784, 0.7813, 0.0044], ["Hf", 0.8479, 0.9209, 0.751], ["O", 0.4419, 0.8851, 0.5211], ["N", 0.0826, 0.2202, 0.0221], ["O", 0.75, 0.9581, 0.4317], ["N", 0.1423, 0.6471, 0.7299], ["Hf", 0.2868, 0.9679, 0.7799], ["O", 0.5091, 0.9317, 0.2525], ["Hf", 0.8506, 0.7047, 0.0283], ["Hf", 0.9015, 0.212, 0.757], ["Si", 0.1695, 0.3325, 0.4941], ["Hf", 0.3011, 0.2708, 0.722], ["N", 0.4625, 0.949, 0.8202], ["O", 0.2241, 0.1398, 0.8226], ["O", 0.9682, 0.4907, 0.6741], ["O", 0.4944, 0.6671, 0.8852], ["Hf", 0.2595, 0.4385, 0.0226], ["O", 0.0587, 0.7306, 0.5083], ["O", 0.0828, 0.6735, 0.2794], ["Si", 0.0432, 0.5468, 0.7892], ["Hf", 0.9657, 0.4189, 0.0118], ["O", 0.5742, 0.1409, 0.9117]]}, "structure_after_r2scan": {"lattice_angstrom": [[10.88, -0.004, -0.236], [-0.004, 11.383, 0.034], [-0.236, 0.034, 10.641]], "sites_fractional": [["Si", 0.0861, 0.7937, 0.3779], ["O", 0.6958, 0.0685, 0.1925], ["O", 0.5039, 0.2792, 0.7308], ["Hf", 0.3373, 0.6314, 0.7663], ["Hf", 0.6361, 0.5371, 0.4263], ["O", 0.9067, 0.5465, 0.1347], ["Si", 0.8887, 0.4515, 0.5575], ["Hf", 0.0299, 0.191, 0.2093], ["O", 0.7547, 0.515, 0.5857], ["O", 0.9574, 0.8133, 0.6974], ["Hf", 0.6026, 0.7774, 0.2106], ["N", 0.5878, 0.2644, 0.1044], ["O", 0.7654, 0.8041, 0.8948], ["Hf", 0.4202, 0.1581, 0.4683], ["O", 0.5171, 0.235, 0.3412], ["O", 0.2338, 0.8301, 0.385], ["O", 0.0013, 0.9068, 0.3512], ["Si", 0.5281, 0.6062, 0.0247], ["O", 0.5934, 0.8888, 0.0482], ["O", 0.3164, 0.3019, 0.5151], ["Hf", 0.3222, 0.9554, 0.2363], ["Hf", 0.562, 0.0922, 0.736], ["O", 0.909, 0.4904, 0.4135], ["N", 0.1737, 0.4686, 0.4375], ["O", 0.3709, 0.1115, 0.6591], ["N", 0.848, 0.3083, 0.5827], ["N", 0.298, 0.0394, 0.407], ["O", 0.118, 0.4531, 0.8769], ["Hf", 0.5673, 0.0689, 0.0517], ["O", 0.0103, 0.8022, 0.0123], ["Hf", 0.7306, 0.2533, 0.2293], ["O", 0.6639, 0.4304, 0.846], ["Hf", 0.3548, 0.4989, 0.51], ["O", 0.5829, 0.0927, 0.5338], ["Hf", 0.2537, 0.1777, 0.0291], ["Hf", 0.0432, 0.5309, 0.296], ["Hf", 0.021, 0.9796, 0.0066], ["Si", 0.0918, 0.7814, 0.6493], ["O", 0.853, 0.1556, 0.3513], ["Hf", 0.5909, 0.8715, 0.4945], ["O", 0.103, 0.2483, 0.3709], ["N", 0.1912, 0.8983, 0.629], ["Si", 0.2823, 0.9177, 0.5036], ["Hf", 0.5685, 0.8366, 0.8664], ["Hf", 0.5431, 0.3332, 0.9296], ["Hf", 0.7741, 0.1299, 0.5188], ["O", 0.9384, 0.5842, 0.8975], ["O", 0.8966, 0.0511, 0.6219], ["O", 0.6731, 0.4129, 0.2985], ["O", 0.7958, 0.8116, 0.1848], ["O", 0.124, 0.2803, 0.6275], ["N", 0.4704, 0.4706, 0.0443], ["N", 0.9189, 0.0477, 0.8669], ["N", 0.6298, 0.716, 0.4012], ["O", 0.7288, 0.1843, 0.707], ["O", 0.3693, 0.6537, 0.5883], ["Hf", 0.672, 0.3683, 0.6782], ["Hf", 0.8374, 0.962, 0.2783], ["O", 0.4665, 0.6913, 0.1273], ["O", 0.4538, 0.5079, 0.3489], ["Hf", 0.4823, 0.3733, 0.2213], ["O", 0.8971, 0.3235, 0.8683], ["N", 0.647, 0.9134, 0.6989], ["O", 0.5406, 0.445, 0.5597], ["O", 0.1626, 0.0614, 0.148], ["O", 0.3462, 0.3087, 0.9141], ["O", 0.2804, 0.6091, 0.9612], ["O", 0.6729, 0.6377, 0.0662], ["O", 0.3959, 0.0724, 0.115], ["O", 0.1304, 0.4809, 0.1402], ["O", 0.2568, 0.8255, 0.1333], ["O", 0.1783, 0.9422, 0.9196], ["O", 0.3429, 0.8038, 0.8404], ["O", 0.3215, 0.3109, 0.1541], ["O", 0.93, 0.0506, 0.1465], ["O", 0.3228, 0.4586, 0.7089], ["O", 0.8866, 0.3051, 0.1526], ["Hf", 0.2011, 0.768, 0.9735], ["Hf", 0.8359, 0.9179, 0.7576], ["O", 0.4211, 0.8891, 0.5583], ["N", 0.0985, 0.2685, 0.0501], ["O", 0.7423, 0.9575, 0.4358], ["N", 0.1409, 0.6749, 0.7606], ["Hf", 0.2946, 0.9784, 0.7819], ["O", 0.4994, 0.9016, 0.2999], ["Hf", 0.8517, 0.6939, 0.0352], ["Hf", 0.9269, 0.2007, 0.7495], ["Si", 0.1606, 0.3263, 0.484], ["Hf", 0.2988, 0.2737, 0.7253], ["N", 0.4713, 0.9944, 0.8645], ["O", 0.2202, 0.1435, 0.8359], ["O", 0.9862, 0.5046, 0.663], ["O", 0.513, 0.6543, 0.8754], ["Hf", 0.2612, 0.4445, 0.0216], ["O", 0.0642, 0.7259, 0.5094], ["O", 0.0668, 0.6969, 0.2707], ["Si", 0.0436, 0.5583, 0.7932], ["Hf", 0.9708, 0.4119, 0.0138], ["O", 0.6218, 0.1632, 0.906]]}, "run_times": ["r²SCAN and HSE06 on the channel's crystal in our DFT code (8 atoms): 40 s on 16 vCPUs (AMD EPYC).", "melt, quench and vibrations of the glass with PET-MAD, 6 runs (99 atoms): 924 to 2,653 s each on 4 vCPUs (AMD EPYC, Intel Xeon).", "r²SCAN relaxation of the glass in our DFT code, 6 runs (99 atoms): 152 to 981 s each on 16 vCPUs (AMD EPYC, Intel Xeon).", "levels of the glass in our DFT code, once with HSE06 and twice with dielectric-dependent PBE0, 6 runs (99 atoms): 371 to 793 s each on 16 vCPUs (AMD EPYC, Intel Xeon).", "melt and quench of the insulator on the channel with PET-MAD, 10 runs (229 atoms): 506 to 1,579 s each on 16 vCPUs (AMD EPYC, Intel Xeon).", "r²SCAN relaxation of the stack in our DFT code, 10 runs (229 atoms): 292 to 938 s each on 16 vCPUs (AMD EPYC, Intel Xeon)."]}